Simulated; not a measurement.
{"formula": "InAsSe3", "space_group": "C2/m", "property": "refractive index and optical absorption", "method": {"name": "r²SCAN+rVV10 by independent particles, moved to HSE06's gap, without excitons, local fields, phonons or spin–orbit coupling", "program": "dft", "known_error": "In our tests on 54 crystals with direct gaps over 1.2 eV, it missed the refractive index measured below the gap by 3% on average, while Abbe numbers were about a quarter too high, and absorption near the edge was often only half the measured."}, "notes": ["Coordinates of k are in the reciprocal axes of the conventional cell."], "caution": "Some of these results are doubtful; see the notes after them.", "structure": {"cell": {"a": 16.908, "b": 3.679, "c": 10.614, "beta": 117.26}, "sites": [["In", "4i", 0.1568, 0, 0.3894], ["As", "4i", 0.441, 0, 0.2337], ["Se", "4i", 0.1451, 0, 0.9233], ["Se", "4i", 0.3182, 0, 0.4097], ["Se", "4i", 0.4313, 0, 0.8148]], "relaxed_in": "r²SCAN+rVV10", "starting_structure": "a calculated one from the Alexandria database"}, "values": {"refractive_index_at_long_wavelengths": 2.72, "electronic_permittivity": 7.41, "refractive_index_at_589_nm": 2.97, "refractive_index_at_589_nm_by_polarisation": {"at 5° from c": 2.76, "along b": 3.04, "nearly perpendicular to the bc plane": 3.1}, "birefringence_at_long_wavelengths": 0.315, "birefringence_at_589_nm": 0.337, "abbe_number": null, "onset_of_direct_absorption_at_1_per_μm_eV": 1.23, "onset_above_band_gap_eV": 0.35, "onset_of_direct_absorption_at_10_per_μm_eV": 2.96, "direct_absorption_at_589_nm_per_μm": 2.7, "efficiency_of_an_ideal_solar_cell_0.5_μm_thick_by_direct_absorption_percent": 18.4}, "ground_state": {"method": "r²SCAN+rVV10", "program": "dft", "energy_above_hull_meV_per_atom": 102, "magnetic_order": "none"}, "notes_on_the_results": {"notes": ["Every transition is moved up by 0.47 eV, which makes the least direct gap 0.88 eV, as in HSE06. That is also its band gap, to within 0.02 eV.", "The transition across r²SCAN+rVV10's least direct gap, at the zone-boundary point k = (1, 0, −0.5), is forbidden or nearly so: its Kane energy 2|p|²/m is under 0.01 eV. The first transition at that point whose mean Kane energy is 1 eV or more lies 1.37 eV higher.", "Direct absorption that is under 1 per μm, but can still matter in a thick piece, begins at the least direct gap of 0.88 eV.", "Some polarisation reaches 1 per μm at 1.06 eV, and at 2.28 eV all of them do, a spread of 1.22 eV. The first polarisation lies along b and the last at 6° from c, 90° apart. In between, the strongest absorption falls back to 1.5 per μm, at 1.42 eV.", "Up to 8 eV, the mean ε₂, smoothed, has peaks of 0.45 at 1.3 eV, 12 at 4.5 eV and 8.8 at 6.9 eV.", "Light of 589 nm lies above the direct gap, so the index there is the real part of a complex one, which we haven't tested and which can change fast with the wavelength. The mean index rises by 0.1958 from 656 to 486 nm, for an Abbe number of 10.1, which doesn't count, since the crystal absorbs at or near those wavelengths.", "Sunlight (AM1.5G) offers 52.1 mA/cm² above the band gap of 0.88 eV, of which a film 500 nm thick on a mirror, with no reflection at its front, absorbs 34.4. With only the radiative loss of a perfect absorber with that gap, a film's efficiency would be 18.4%. That is as uncertain as the absorption near the edge.", "The shift exceeds the gap that it corrects, so the strength of the absorption near the edge is uncertain. Local fields would lower the index and the absorption most for light polarised perpendicular to its chains.", "The onsets share the error of HSE06's gap. In our tests on 27 semiconductors to which it gave under 1 eV, HSE06 missed the measured gap by 0.2 eV on average.", "The remaining notes are on the crystal's structure and ground state.", "In r²SCAN+rVV10, a gap as narrow as this crystal's is often half the real one, or less."]}, "run_times": {"this_property": ["HSE06 single point with band energies (10 atoms, 81 k-points, bands at 9 k-points): 70 s on 16 vCPUs (AMD EPYC).", "r²SCAN+rVV10 single point with independent-particle optics, 2 runs (10 atoms, 120 k-points): 39 s (1 k-point for the optics, 14 empty bands) and 34 min (52 empty bands) on 4 vCPUs (AMD EPYC).", "Together these used 2.6 vCPU-hours."]}}